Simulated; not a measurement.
{"formula": "Ni2GeSe3", "space_group": "Imm2", "property": "magnetic ordering temperature, exchange couplings and magnons", "method": {"name": "r²SCAN linear response, with a classical Monte Carlo", "program": "The DFT code and UppASD 6.0.2"}, "notes": ["The spins are turned slightly, with all the electrons free to relax, and the energy is mapped on E = −Σ J e·e over pairs of unit vectors, so a positive J favours parallel spins.", "The Curie–Weiss temperature is much rougher than an ordering temperature, and can have the wrong sign where couplings compete.", "A coupling's neighbours are the number of such pairs that an atom of its first site has, on average.", "The remaining notes are on the crystal's structure and ground state.", "Without a U, r²SCAN can turn an insulating sulfide or selenide with moments into a metal, as r²SCAN did GaV₄S₈ in our tests, though most such metals had no gap in HSE06 either."], "caution": "Some of these results are doubtful; see the notes after them.", "structure": {"cell": {"a": 3.846, "b": 11.54, "c": 5.512}, "sites": [["Ni", "4d", 0, 0.3344, 0], ["Ge", "2a", 0, 0, 0.0327], ["Se", "2b", 0, 0.5, 0.2327], ["Se", "4d", 0, 0.1814, 0.2719]], "relaxed_in": "r²SCAN", "starting_structure": "a calculated one from the Alexandria database"}, "values": {"neel_temperature_K": 32, "mean_field_temperature_K": 68, "curie_weiss_temperature_K": -26, "model_keeps_the_order": true, "magnon_bandwidth_meV": 130, "mean_spins_with_what_they_induce_μB": {"Ni": 0.49}, "chief_couplings": [{"pair": "Ni–Ni", "distance_Å": 3.82, "neighbours": 1, "spins": "parallel", "J_meV": 9.3}, {"pair": "Ni–Ni", "distance_Å": 3.85, "neighbours": 2, "spins": "parallel", "J_meV": 0.7}, {"pair": "Ni–Ni", "distance_Å": 3.88, "neighbours": 4, "spins": "opposed", "J_meV": -0.6}, {"pair": "Ni–Ni", "distance_Å": 6.68, "neighbours": 8, "spins": "opposed", "J_meV": -1.2}, {"pair": "Ni–Ni", "distance_Å": 6.68, "neighbours": 4, "spins": "opposed", "J_meV": -0.4}, {"pair": "Ni–Ni", "distance_Å": 6.72, "neighbours": 6, "spins": "parallel", "J_meV": -0.5}, {"pair": "Ni–Ni", "distance_Å": 7.73, "neighbours": 1, "spins": "parallel", "J_meV": -1.6}, {"pair": "Ni–Ni", "distance_Å": 7.73, "neighbours": 4, "spins": "parallel", "J_meV": 0.2}, {"pair": "Ni–Ni", "distance_Å": 11.54, "neighbours": 2, "spins": "parallel", "J_meV": -0.6}, {"pair": "Ni–Ni", "distance_Å": 11.54, "neighbours": 14, "spins": "86% opposed", "J_meV": -0.1}]}, "ground_state": {"method": "r²SCAN", "program": "dft", "energy_above_hull_meV_per_atom": 137, "magnetic_order": "antiferromagnetic", "kind_of_order_is_decided_in_this_method": false}, "notes_on_the_results": {"notes": ["In this calculation it is a metal.", "All of one atom's couplings add up to: Ni +17.5 meV. In such a sum each counts as positive where it favours this order. The model fades them out between 12 and 24 Å, and each sum is of the faded ones, though the chief couplings are given whole. In the model, parallel spins lie 12 meV per spin above this order, with the structure held.", "In the model this order is stable against every small turn, so no spiral, canting or other order lies lower.", "Moments this small change their size as they turn, which the model leaves out, so the temperatures may be wrong by a factor of two or more. Couplings that oppose this order cancel 50% of those that favour it. The Monte Carlo's figure is sensitive to errors in that share.", "The magnons are from linear spin-wave theory without anisotropy, and long waves travel at 16 km/s in the fastest direction. The long waves' speed in the slowest direction couldn't be settled. But the long waves depend too much on distant couplings for that to be given as a value. The higher magnons would be broadened by the electrons' spin flips. The model holds these small moments at a fixed size, so its magnons may be far off.", "The response is on a k-mesh of 486 points, with a smearing of 0.1 eV.", "A metal's distant couplings converge slowly. In our test on 142 metals of up to 16 atoms, by the force theorem, a k-mesh 1.5 times as fine, with the couplings faded out by 36 Å, changed the mean-field temperature by a median 1%. It changed those stiffnesses and magnon speeds that we would give as values by a median 3%, and one in ten by over 14%, and it reversed the order's stability against small turns in 9 of the metals.", "The state that began with all its spins parallel has lost its moments, and lies 2.8 meV per spin above this order in r²SCAN, which is far less than parallel spins do in the model. The long magnons' speed rests on that energy, so the model's is doubtful.", "The remaining notes are on the crystal's structure and ground state.", "The magnetic order is undecided, since the lowest states are too close to rank with confidence. Only some starts reach its moments, and DFT often gives such a metal moments that the real one lacks, so this one's may not be real."]}, "run_times": {"this_property": ["r²SCAN single point (12 atoms, 64 k-points, spin-polarised, light settings): 22 s on 4 vCPUs (Intel Xeon).", "r²SCAN single point with exchange couplings (12 atoms, 486 k-points, spin-polarised): 16 min on 16 vCPUs (Intel Xeon).", "UppASD, classical Heisenberg Monte Carlo temperature scan with the model's ground state and spin waves (4 spins and 1,900 couplings per cell, supercells of some thousands of spins): 6.8 min on 2 vCPUs (Intel Xeon).", "Together these used 4.5 vCPU-hours."]}}